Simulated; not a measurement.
{"formula": "Y5Fe2B6", "space_group": "R-3m", "property": "Bader charges", "method": {"name": "r²SCAN, with Bader's analysis of an all-electron density by linearised augmented plane waves (LAPW), on the structure that was relaxed by PAW", "program": "The DFT code, after a first analysis in the DFT code", "known_error": "LAPW is used since a first analysis by PAW showed a very flat density between the atoms. There a small change of the density can create, remove or multiply the electrons outside the atoms, and the DFT code warns that even a small error or strain can change an atom's charge by over 1 e. We give no figure for LAPW's own error, and these values are for one functional, one volume and one k-mesh, and for its default basis. A larger basis can still change or remove a faint maximum."}, "notes": ["Sites are numbered by element in the order of the structure's list, and are given only where an element's atoms differ by 0.05 e or more.", "A Bader charge is not an oxidation state: in a salt it's usually smaller, and in an alloy it also counts how the atoms share the space.", "Our own script averages the atoms' charges, and gives any maximum of the density on a bond between two like atoms of a non-metal or metalloid to those atoms.", "Electrons between the atoms, as in an electride, count as an atom's unless the density has a maximum there.", "The remaining notes are on the crystal's structure and ground state.", "r²SCAN puts the magnetic metals Cr, Fe and Co too low in energy beside many of their compounds, so one that has been made can seem unstable, most of all where that element is among its competing phases.", "r²SCAN can give a metal moments that are too large, or that the real one lacks, and can choose the wrong order."], "caution": "The crystal's structure or ground state is in some doubt; see the notes after the results.", "values": {"mean_charges_e": {"Y": 1.16, "Fe": -0.88, "B": -0.65}, "charges_of_unlike_sites_e": {"Y1": 1.03, "Y2": 1.18, "Y3": 1.21}, "mean_basin_volumes_Å3": {"Y": 20.5, "Fe": 21.5, "B": 9.0}, "electrons_outside_the_atoms_per_formula_unit": 0.15}, "structure": {"cell": {"a": 5.406, "c": 23.92}, "sites": [["Y", "3a", 0, 0, 0], ["Y", "6c", 0, 0, 0.2488], ["Y", "6c", 0, 0, 0.4185], ["Fe", "6c", 0, 0, 0.1194], ["B", "18g", 0.332, 0, 0.5]], "relaxed_in": "r²SCAN", "starting_structure": "a guess, made by putting other elements into another crystal's structure, and relaxing or resizing it with learned potentials"}, "ground_state": {"method": "r²SCAN", "program": "dft", "energy_above_hull_meV_per_atom": 2, "magnetic_order": "antiferromagnetic", "kind_of_order_is_decided_in_this_method": false}, "notes_on_the_results": {"notes": ["The density has maxima away from the nuclei, whose 0.15 electrons per formula unit belong to no atom.", "Those maxima are faint: on the way to a nearby nucleus the density falls by at most 0.048%. The charges of a formula unit's atoms add up to the electrons outside the atoms, and so depend on them too.", "A run by PAW on the same build, with a cutoff of 700 eV, has 0.14 electrons per formula unit outside the atoms, and the same charges within 0.01 e.", "The LAPW run was spin-polarised, and its cell of 26 atoms ended with an absolute magnetisation of 9.92 μB, for the first analysis's 9.82.", "The remaining notes are on the crystal's structure and ground state.", "The magnetic order is undecided, since the lowest states are too close to rank with confidence.", "Against the structure on which the magnetic orders were first compared, the lowest one's relaxation strains the crystal by up to 1.3%."]}, "run_times": {"this_property": ["r²SCAN single point with Bader charges (26 atoms, 392 k-points, spin-polarised): 2.0 min on 16 vCPUs (AMD EPYC).", "r²SCAN all-electron LAPW single point with Bader charges (26 atoms, 392 k-points, spin-polarised): 27 min on 16 vCPUs (Intel Xeon).", "r²SCAN single point with Bader charges (26 atoms, 392 k-points, spin-polarised, 700 eV cutoff): 4.0 min on 4 vCPUs (Intel Xeon).", "Together these used 8.0 vCPU-hours."]}}